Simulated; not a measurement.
{"formula": "K2BeO2", "space_group": "P2_1/c", "property": "band gap", "method": {"name": "HSE06, without phonons or spin–orbit coupling, but for the values that name the coupling", "program": "dft", "known_error": "In our tests on four oxides of alkali or alkaline-earth metals to which it gave over 4 eV, HSE06 was 1.0 to 1.7 eV narrower than the measured band gap."}, "notes": ["Coordinates of k are in the reciprocal axes of the conventional cell.", "In hindsight, the tests on four oxides probably overstate HSE06's error by about a fifth, since for Li₂O and CaO they set its indirect gap against a measured one that is probably direct. With its direct gaps for those two, HSE06 is about 0.8 to 1.35 eV too narrow."], "caution": "The crystal's structure or ground state is in some doubt; see the notes after the results.", "values": {"band_gap_eV": 4.64, "gap_type": "indirect", "valence_top_at": "zone-boundary point k = (0.5, 0, −1)", "conduction_bottom_at": "Γ", "least_direct_gap_eV": 4.78, "least_direct_gap_at": "Γ", "band_gap_with_spin_orbit_eV": 4.64}, "structure": {"cell": {"a": 7.078, "b": 5.706, "c": 10.61, "beta": 132.14}, "sites": [["K", "4e", 0.1607, 0.0624, 0.2573], ["K", "4e", 0.2504, 0.6603, 0.1107], ["Be", "4e", 0.3998, 0.084, 0.0243], ["O", "4e", 0.2499, 0.2029, 0.058], ["O", "4e", 0.3265, 0.6392, 0.4088]], "relaxed_in": "r²SCAN", "starting_structure": "a calculated one from the Materials Project"}, "ground_state": {"method": "r²SCAN", "program": "dft", "energy_above_hull_meV_per_atom": 1, "band_gap_eV": 3.72, "magnetic_order": "none"}, "notes_on_the_results": {"notes": ["Spin–orbit coupling doesn't change the gap in r²SCAN on this structure, and so is taken not to change HSE06's.", "The remaining notes are on the crystal's structure and ground state.", "Learned potentials relaxed some other structures of this formula and put them higher, and DFT didn't calculate them, so one may still be lower."]}, "run_times": {"this_property": ["HSE06 single point (20 atoms, 16 k-points): 11 s on 16 vCPUs (AMD EPYC).", "r²SCAN+SOC single point with band energies (20 atoms, 36 k-points, with a search for the band edges over many further k-points): 16 s on 16 vCPUs (AMD EPYC).", "Together these used 7.2 vCPU-minutes.", "Of these, the runs added for a study of the band edges with spin–orbit coupling (methods run: r²SCAN+SOC) used 4.3 vCPU-minutes.", "A calculation may also rest on runs that weren't added for it."]}}